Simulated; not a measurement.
{"series": "On fluorinated wurtzite ZnO(10-10), with 11.9 F per nm², a reagent hands one acac to one Zn atom, and leaves with one of the surface's halogen atoms", "what_changes": "the reagent", "about": "These values are gathered from the members' own records, and the series may have further members that aren't given here. A pair of members is compared in the methods that have both. The methods disagree on it if two put it in opposite orders, each by more than any stated margin, and it's otherwise too close to tell if one is within that margin. Signs are counted likewise. A percentage is null where the mean size is within the margin. Agreement between methods doesn't show that they're right.", "quantities": [{"quantity": "the barrier from the lowest earlier minimum on the surface to the saddle, in eV"}, {"quantity": "the saddle's energy from the gas, in eV"}, {"quantity": "the adsorption energy, in eV", "methods_and_checks": ["A model of a step in thermal atomic layer etching. Materials and reagents are varied systematically, so this pair needn't be a known or workable etch. A star marks what is bound to the surface. Each gas is the one written molecule, though some would condense or form dimers, as those of Al and Ga do strongly. Plane-wave PAW DFT on slabs in the DFT code, with no zero-point terms. A learned potential proposed the structures, r²SCAN+rVV10 converged them, and any other method is a single point on those. This sort missed our check against the temperatures at which chlorosilanes begin to exchange Cl for F on fluoride powders, which tests only an order. Over 14 cases, the path's highest point over the free reagent in r²SCAN+rVV10 put 16 of 22 like pairs (73%) in the measured order, where the mark was 75% and chance gives 50%. No other reagent or sort of surface was tested. Si(CH₃)₄, which doesn't react, lay above SiCl₄ on 5 of the 5 fluorides that have both values, where the mark was 5 of 6. No single step's measured barrier was found. RPBE has no dispersion term, so can put a state that dispersion binds, as it does a large adsorbed molecule, far too high. The methods' agreement is therefore also counted without it. A search with twice the effort and another seed led DFT to a highest saddle or a product over 0.1 eV lower in 8 of 28 repeated cases (by up to 1.19 eV), and to another sort of outcome in 3. On bare oxides alone, it found a lower one in 4 of 7. "], "members": [{"member": "Hacac", "note": "F* + Hacac → acac* + HF. acac is acetylacetonate. It's on the prepared surface, which can rebuild to a lower form. Its own record lists a doubt.", "r²SCAN+rVV10": -1.28, "HSE06-D3(BJ)": -1.09, "rev-vdW-DF2": -0.94, "RPBE": 0.28, "ωB97M-V": -1.24}, {"member": "Sn(acac)₂", "note": "F* + Sn(acac)₂ → acac* + SnF(acac). acac is acetylacetonate. It's on the prepared surface, which can rebuild to a lower form. Its own record lists a doubt.", "r²SCAN+rVV10": -1.69, "HSE06-D3(BJ)": -1.6, "rev-vdW-DF2": -1.37, "RPBE": 0.1, "ωB97M-V": -1.62}, {"member": "Zn(acac)₂", "note": "F* + Zn(acac)₂ → acac* + ZnF(acac). acac is acetylacetonate. The gas is bound as an adduct, by its Zn to the surface's F. It's on the prepared surface, which can rebuild to a lower form. Its own record lists a doubt.", "r²SCAN+rVV10": -1.79, "HSE06-D3(BJ)": -1.56, "rev-vdW-DF2": -1.26, "RPBE": 0.81}], "agreement": {"margin": 0.03, "all methods but RPBE": {"on_each_member's_sign": {"agree": 3, "disagree": 0}, "on_each_pair's_order": {"agree": 2, "disagree": 1}}, "all methods": {"on_each_member's_sign": {"agree": 0, "disagree": 3}, "on_each_pair's_order": {"agree": 1, "disagree": 2}}, "HSE06-D3(BJ) against r²SCAN+rVV10": {"on_each_member's_sign": {"agree": 3, "disagree": 0}, "on_each_pair's_order": {"agree": 2, "disagree": 1}, "mean_difference": 0.17, "mean_absolute_difference_as_percent_of_the_mean_size": 10.7, "mean_absolute_difference_in_changes_between_members_as_percent_of_their_mean_size": 27.5}, "rev-vdW-DF2 against r²SCAN+rVV10": {"on_each_member's_sign": {"agree": 3, "disagree": 0}, "on_each_pair's_order": {"agree": 2, "disagree": 1}, "mean_difference": 0.397, "mean_absolute_difference_as_percent_of_the_mean_size": 25.0, "mean_absolute_difference_in_changes_between_members_as_percent_of_their_mean_size": 41.2}, "ωB97M-V against r²SCAN+rVV10": {"on_each_member's_sign": {"agree": 2, "disagree": 0}, "on_each_pair's_order": {"agree": 1, "disagree": 0}, "mean_difference": 0.055, "mean_absolute_difference_as_percent_of_the_mean_size": 3.7, "mean_absolute_difference_in_changes_between_members_as_percent_of_their_mean_size": 7.3}, "RPBE against r²SCAN+rVV10": {"on_each_member's_sign": {"agree": 0, "disagree": 3}, "on_each_pair's_order": {"agree": 1, "disagree": 2}, "mean_difference": 1.98, "mean_absolute_difference_as_percent_of_the_mean_size": 125.0, "mean_absolute_difference_in_changes_between_members_as_percent_of_their_mean_size": 203.9}}}, {"quantity": "the reaction energy, in eV", "methods_and_checks": ["A model of a step in thermal atomic layer etching. Materials and reagents are varied systematically, so this pair needn't be a known or workable etch. A star marks what is bound to the surface. Each gas is the one written molecule, though some would condense or form dimers, as those of Al and Ga do strongly. Plane-wave PAW DFT on slabs in the DFT code, with no zero-point terms. A learned potential proposed the structures, r²SCAN+rVV10 converged them, and any other method is a single point on those. This sort missed our check against the temperatures at which chlorosilanes begin to exchange Cl for F on fluoride powders, which tests only an order. Over 14 cases, the path's highest point over the free reagent in r²SCAN+rVV10 put 16 of 22 like pairs (73%) in the measured order, where the mark was 75% and chance gives 50%. No other reagent or sort of surface was tested. Si(CH₃)₄, which doesn't react, lay above SiCl₄ on 5 of the 5 fluorides that have both values, where the mark was 5 of 6. No single step's measured barrier was found. RPBE has no dispersion term, so can put a state that dispersion binds, as it does a large adsorbed molecule, far too high. The methods' agreement is therefore also counted without it. A search with twice the effort and another seed led DFT to a highest saddle or a product over 0.1 eV lower in 8 of 28 repeated cases (by up to 1.19 eV), and to another sort of outcome in 3. On bare oxides alone, it found a lower one in 4 of 7. "], "members": [{"member": "Hacac", "note": "F* + Hacac → acac* + HF. acac is acetylacetonate. It's on the prepared surface, which can rebuild to a lower form. The surface after is in the lowest form that was found with the ligand on that atom, and not the path's own. In that form, 1 of the surface's own O has changed site. That state's energy includes this, on which the methods can differ much. Its own record lists a doubt.", "r²SCAN+rVV10": -1.22, "rev-vdW-DF2": -0.88, "RPBE": 0.4, "HSE06-D3(BJ)": -1.05, "ωB97M-V": -1.32}, {"member": "Sn(acac)₂", "note": "F* + Sn(acac)₂ → acac* + SnF(acac). acac is acetylacetonate. It's on the prepared surface, which can rebuild to a lower form. The surface after is in the lowest form that was found with the ligand on that atom, and not the path's own. In that form, 1 of the surface's own O has changed site. That state's energy includes this, on which the methods can differ much. Its own record lists a doubt.", "r²SCAN+rVV10": -1.45, "rev-vdW-DF2": -1.14, "RPBE": -0.17, "HSE06-D3(BJ)": -1.28, "ωB97M-V": -1.47}, {"member": "Zn(acac)₂", "note": "F* + Zn(acac)₂ → acac* + ZnF(acac). acac is acetylacetonate. It's on the prepared surface, which can rebuild to a lower form. The surface after is in the lowest form that was found with the ligand on that atom, and not the path's own. In that form, 1 of the surface's own O has changed site. That state's energy includes this, on which the methods can differ much. Its own record lists a doubt.", "r²SCAN+rVV10": -0.66, "rev-vdW-DF2": -0.47, "RPBE": 0.65, "HSE06-D3(BJ)": -0.5, "ωB97M-V": -0.74}], "agreement": {"margin": 0.03, "all methods but RPBE": {"on_each_member's_sign": {"agree": 3, "disagree": 0}, "on_each_pair's_order": {"agree": 3, "disagree": 0}}, "all methods": {"on_each_member's_sign": {"agree": 1, "disagree": 2}, "on_each_pair's_order": {"agree": 3, "disagree": 0}}, "rev-vdW-DF2 against r²SCAN+rVV10": {"on_each_member's_sign": {"agree": 3, "disagree": 0}, "on_each_pair's_order": {"agree": 3, "disagree": 0}, "mean_difference": 0.28, "mean_absolute_difference_as_percent_of_the_mean_size": 25.2, "mean_absolute_difference_in_changes_between_members_as_percent_of_their_mean_size": 19.0}, "HSE06-D3(BJ) against r²SCAN+rVV10": {"on_each_member's_sign": {"agree": 3, "disagree": 0}, "on_each_pair's_order": {"agree": 3, "disagree": 0}, "mean_difference": 0.167, "mean_absolute_difference_as_percent_of_the_mean_size": 15.0, "mean_absolute_difference_in_changes_between_members_as_percent_of_their_mean_size": 1.3}, "ωB97M-V against r²SCAN+rVV10": {"on_each_member's_sign": {"agree": 3, "disagree": 0}, "on_each_pair's_order": {"agree": 3, "disagree": 0}, "mean_difference": -0.0667, "mean_absolute_difference_as_percent_of_the_mean_size": 6.0, "mean_absolute_difference_in_changes_between_members_as_percent_of_their_mean_size": 10.1}, "RPBE against r²SCAN+rVV10": {"on_each_member's_sign": {"agree": 1, "disagree": 2}, "on_each_pair's_order": {"agree": 3, "disagree": 0}, "mean_difference": 1.4, "mean_absolute_difference_as_percent_of_the_mean_size": 126.4, "mean_absolute_difference_in_changes_between_members_as_percent_of_their_mean_size": 43.0}}}]}